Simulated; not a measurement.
{"formula": "Ce2Fe17N3", "space_group": "R-3m", "property": "relaxed structure and formation energy", "method": {"name": "r²SCAN", "program": "dft", "known_error": "On magnetic metals in our tests, it missed measured formation enthalpies by 0.08 eV per atom and volumes by 2% on average. Its competing phases and elements may have used any of our builds. Put on one zero, their energies agreed within 0.13 meV per atom in nine of ten, but about one magnetic run in fifty ended in another state."}, "notes": ["A learned potential took the relaxation's first steps, and DFT finished it. No distortion of lower symmetry was looked for, except any that an order of spins or orbitals brings, so the crystal may be unstable against one.", "The hull is built from a list of measured and predicted phases of these elements, in the same method. Most of those were relaxed by a learned potential and then loosely by DFT, which in a few left the potential's cell as it was.", "In our tests the cohesive energies of 22 transition metals missed by 0.4 eV per atom on average, and a compound carries its elements' errors in proportion.", "The states at the Fermi level are averaged over about 0.1 eV.", "A label such as Fe1 counts that element's sites, in the structure's order.", "The formation energy is relative to fcc Ce, ferromagnetic bcc Fe and N₂ molecules.", "Our list of phases has no other structure of this formula, so none was compared.", "r²SCAN leaves the 4f electron of trivalent Ce at the Fermi level, which can make an insulator a metal. A partly filled 4f shell has several states in r²SCAN, and a calculation can end in one that is up to 0.1 eV per atom above the lowest.", "r²SCAN can give a metal moments that are too large, or that the real one lacks, and can choose the wrong order.", "The moment on Ce is the spin alone, without the orbital moment, which opposes the spin and is usually larger.", "r²SCAN puts the magnetic metals Cr, Fe and Co too low in energy beside many of their compounds, so this crystal's energy above the hull may be too high."], "structure": {"cell": {"a": 8.753, "c": 12.635}, "sites": [["Ce", "6c", 0, 0, 0.3427], ["Fe", "6c", 0, 0, 0.0954], ["Fe", "9d", 0.5, 0, 0.5], ["Fe", "18f", 0.2814, 0, 0], ["Fe", "18h", 0.1619, 0.8381, 0.18], ["N", "9e", 0.5, 0, 0]], "relaxed_in": "r²SCAN", "before_relaxation": {"source": "a calculated one from the Materials Project", "space_group": "R-3m", "cell": {"a": 8.679, "c": 12.557}, "sites": [["Ce", "6c", 0, 0, 0.343], ["Fe", "6c", 0, 0, 0.0949], ["Fe", "9d", 0.5, 0, 0.5], ["Fe", "18f", 0.2814, 0, 0], ["Fe", "18h", 0.1616, 0.8384, 0.1805], ["N", "9e", 0.5, 0, 0]]}}, "values": {"formation_energy_eV_per_atom": -0.256, "energy_above_hull_meV_per_atom": 105, "cohesive_energy_eV_per_atom": 4.87, "band_gap_eV": 0.0, "states_at_fermi_level_per_eV_per_atom": 0.48, "unenhanced_sommerfeld_coefficient_mJ_per_K2_per_mol_of_atoms": 1.13, "density_g_per_cm3": 7.56, "volume_Å3_per_atom": 12.7, "magnetic_order": "ferrimagnetic", "kind_of_order_is_decided_in_this_method": true, "net_moment_μB_per_formula_unit": 43.27, "dimensions_of_bonding": 3, "is_polar": false, "nearest_neighbours_Å": {"Fe–N": 1.91, "Fe–Fe": 2.41, "Ce–N": 2.53}, "neighbours": {"Ce": "3 N at 2.53 Å, 19 Fe at 3.12 to 3.38 Å and 1 Ce at 3.98 Å", "Fe1": "13 Fe (1 at 2.41, 6 at 2.68 and 6 at 2.74 Å) and 1 Ce at 3.12 Å", "Fe2": "10 Fe (4 at 2.47, 4 at 2.50 and 2 at 2.68 Å) and 2 Ce at 3.37 Å", "Fe3": "1 N at 1.91 Å, 10 Fe at 2.46 to 2.74 Å and 2 Ce at 3.17 Å", "Fe4": "1 N at 1.94 Å, 9 Fe at 2.50 to 2.72 Å and 3 Ce (1 at 3.17, 1 at 3.20 and 1 at 3.38 Å)", "N": "4 Fe (2 at 1.91 and 2 at 1.94 Å) and 2 Ce at 2.53 Å [NFe₄Ce₂ octahedron]"}, "lowest_mixture_of_other_formulas": [{"formula": "Fe", "share_of_atoms": 0.727}, {"formula": "Ce2FeN3", "space_group": "Immm", "share_of_atoms": 0.273, "formation_energy_eV_per_atom": -1.324, "structure_is_by_analogy": true}], "energy_above_that_mixture_meV_per_atom": 105}, "measured": ["The measured magnetic order of its Fe atoms is ferromagnetic, at 10 K, by Mössbauer spectroscopy, on a powder (Nasu et al., Transactions of the Materials Research Society of Japan, 1994).", "The measured Curie temperature of its Fe atoms is 704 K, in a nitride that decomposes above 600 K, by Mössbauer spectroscopy, on a powder (Nasu et al., Transactions of the Materials Research Society of Japan, 1994).", "A real order can be non-collinear, or repeat over a longer distance than any of the few arrangements that are calculated."], "notes_on_the_results": {"notes": ["Through its 3 N, Ce shares corners with 3 Ce (Ce–N–Ce 180°). That count leaves out Fe.", "The relaxed crystal is itself among the listed phases, one from the Materials Project, and the Materials Project or the COD lists a sample in its space group."]}, "run_times": {"relaxation_and_ground_state": ["The learned potential PET-OMat, first guess at the structure, which DFT may not use (22 atoms): 8 s on 4 vCPUs (Intel Xeon).", "r²SCAN single point (22 atoms, 50 k-points, spin-polarised): 74 s on 4 vCPUs (Intel Xeon).", "r²SCAN single point, 5 runs (22 atoms, 175 k-points, spin-polarised, light settings): 78 s to 3.5 min each on 16 vCPUs, summing to 11 min.", "r²SCAN relaxation, 2 runs (22 atoms, 175 k-points, spin-polarised): 22 s (6 steps) and 7.0 min (13 steps) on 16 vCPUs.", "r²SCAN single point (22 atoms, 175 k-points, light settings): 24 s on 4 vCPUs (Intel Xeon).", "r²SCAN single point, 79 runs (spin-polarised): from 9 s to 2.9 min (both of those: 22 atoms, 175 k-points, light settings) on 16 vCPUs, summing to 70 min.", "r²SCAN single point with band energies (22 atoms, 400 k-points, bands at 98 k-points, spin-polarised): 53 s on 16 vCPUs (Intel Xeon).", "Together these used 24 vCPU-hours."]}}